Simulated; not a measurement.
{"material": "amorphous TiO₂ on monolayer WS₂", "family": "amorphous insulators on monolayer channels", "design": {"channel": "WS2", "host": "Ti", "guest": null, "share": 0.1, "nitrogen": 0}, "what": "one periodic stack of amorphous TiO₂ and monolayer WS₂, with two interfaces", "formula": "Ti38W12H8O80S24", "method": "A stack is periodic, with one perfect trigonal prismatic sheet of 12 formula units between the two faces of a film of the insulator. The film was melted and quenched alone by the learned potential PET-MAD, with every mass set to 25 u, and four hydrogens on each face, which extra anions balance (two H₂O in an oxide). Restraints kept it within 21 Å, the anions apart, and each hydrogen on an anion near its face. That potential, with D3's dispersion, laid the sheet on the film and set the stack's height. Then r²SCAN+rVV10 relaxed its atoms for up to about eight steps at Γ, and r²SCAN at one other k-point lined up the sheet and the film's middle by the potentials at their atoms. The insulator's edges are medians over 6 cells of the glass alone, which PET-MAD quenched and r²SCAN relaxed. They are from PBE0 with 1/ε∞ of exact exchange, in one snapshot of PET-MAD's zero-point and 300 K vibrations. The sheet is cut from the 2H crystal, as r²SCAN+rVV10 relaxes that. Its edges are the free sheet's in HSE06, each moved as spin–orbit coupling moves r²SCAN's. The code is our DFT code, but for the crystal, the spin–orbit shifts and the glass's ε∞, which are VASP's.", "check_against_measurements": {"summary": "This method failed its check, against 20 barriers for holes by photoemission on MoS₂ and WS₂ of one or more layers. A change of insulator was 1.31 eV off (root mean square), where 0.5 was allowed and predicting no change gives 1.28. The values were 1.0 eV off, and the worst, one each of TiO₂ and ZnO, 2.5 eV. Three changes of channel on silica were 0.95 eV off, against 0.57. Six conduction edges by internal photoemission were from 0.4 eV too low to 1.4 eV too high. These figures are from before hydrogen was tethered to the anions in the melt. The channel's gap, which the barrier for electrons subtracts, is unchecked, as are the density, the permittivity and the bonds.", "properties": {}}, "caveats": ["The barriers rest on the dipoles of the film's faces, which the potential and the assumed amount of hydrogen set, and the standard errors leave that out. The potential feels no long-range field, and nothing keeps a film unpolarised. So a stack's barriers are for the film's middle, between faces whose own can differ by 2 eV. An insulator that is grown on a sheet may meet it quite differently, and its screening of the sheet's gap isn't included.", "A stack has a gap if r²SCAN gives it over 0.3 eV at its one k-point. The others are averaged in, and the mean is unsound if they are the majority.", "By our own rule, a cell is partly crystallised if its cations' strongest Bragg peak is over half a perfect crystal's. Glassy ones have 0.15 to 0.4 of it, and some lie between.", "The hybrid's gaps of these glasses can miss those of real films by about 2 eV either way. Silica's is 9.9 eV against a measured 8.9 (Afanas'ev and Stesmans, 2000).", "The quick quench leaves defects in some films, such as molecules of water, or silicon with under four anions."], "this_stack": {"electron_barrier_ev": -0.042, "hole_barrier_ev": 2.614, "r2scan_gap_at_one_k_point_ev": 1.479}, "mean_of_all_stacks": {"electron_barrier_ev": -0.002, "hole_barrier_ev": 2.573, "percent_with_a_gap": 100.0}, "partly_crystallised": false, "strongest_bragg_peak_of_the_cations": 0.223, "closest_pair_across_without_hydrogen": {"atoms": "S–O", "angstrom": 2.92}, "hydrogens_on_no_anion": 0, "oxygens_with_two_or_more_hydrogens": 1, "quench_ps": 15.0, "structure_from_learned_potential": {"lattice_angstrom": [[10.97, 0.0, 0.0], [-5.485, 9.5, 0.0], [0.0, 0.0, 26.143]], "sites_fractional": [["W", 0.1799, 0.6781, 0.0611], ["S", 0.8466, 0.3438, 0.0015], ["S", 0.8471, 0.3447, 0.1212], ["W", 0.3467, 0.01, 0.0612], ["S", 0.0132, 0.6773, 0.0012], ["S", 0.0134, 0.6777, 0.1209], ["W", 0.1803, 0.1775, 0.0612], ["S", 0.8464, 0.8438, 0.0014], ["S", 0.8464, 0.8436, 0.1209], ["W", 0.3475, 0.5109, 0.0611], ["S", 0.0141, 0.1781, 0.0014], ["S", 0.0143, 0.1783, 0.1211], ["W", 0.5129, 0.8435, 0.0612], ["S", 0.1806, 0.5115, 0.0019], ["S", 0.1811, 0.5119, 0.1208], ["W", 0.5131, 0.3434, 0.0612], ["S", 0.1803, 0.0104, 0.0014], ["S", 0.1801, 0.0104, 0.1208], ["W", 0.6797, 0.6771, 0.0611], ["S", 0.3469, 0.3442, 0.0014], ["S", 0.3469, 0.3443, 0.1209], ["W", 0.8489, 0.0111, 0.0614], ["S", 0.5133, 0.6778, 0.0013], ["S", 0.5132, 0.6781, 0.1209], ["W", 0.6808, 0.1787, 0.0616], ["S", 0.3474, 0.8442, 0.0013], ["S", 0.3467, 0.8441, 0.1206], ["W", 0.8468, 0.5108, 0.0612], ["S", 0.5138, 0.1766, 0.0016], ["S", 0.5131, 0.1764, 0.121], ["W", 0.0128, 0.8435, 0.0611], ["S", 0.6796, 0.5101, 0.0014], ["S", 0.6796, 0.5103, 0.1208], ["W", 0.0135, 0.3442, 0.0613], ["S", 0.6821, 0.0121, 0.0029], ["S", 0.6813, 0.0112, 0.1203], ["O", 0.1026, 0.8524, 0.4788], ["O", 0.7019, 0.3815, 0.5456], ["O", 0.3751, 0.672, 0.5418], ["O", 0.9546, 0.442, 0.6593], ["O", 0.9267, 0.33, 0.2758], ["Ti", 0.813, 0.2664, 0.6835], ["Ti", 0.6187, 0.0903, 0.3665], ["Ti", 0.8143, 0.9816, 0.4072], ["O", 0.8203, 0.0607, 0.4665], ["O", 0.9533, 0.0311, 0.7447], ["O", 0.4462, 0.1739, 0.5267], ["Ti", 0.4891, 0.0844, 0.7443], ["O", 0.7523, 0.2843, 0.3603], ["O", 0.1822, 0.1384, 0.5142], ["O", 0.384, 0.1751, 0.6317], ["Ti", 0.353, 0.486, 0.6404], ["O", 0.2289, 0.4083, 0.4894], ["O", 0.5348, 0.708, 0.8259], ["Ti", 0.3095, 0.291, 0.7515], ["O", 0.8121, 0.1011, 0.3554], ["O", 0.2742, 0.4926, 0.8884], ["O", 0.654, 0.2638, 0.654], ["O", 0.7626, 0.7957, 0.4074], ["Ti", 0.0473, 0.3845, 0.4716], ["O", 0.1587, 0.8619, 0.791], ["O", 0.1546, 0.0294, 0.6892], ["O", 0.2092, 0.1312, 0.7863], ["O", 0.0262, 0.6038, 0.8468], ["Ti", 0.4106, 0.5528, 0.5071], ["O", 0.0145, 0.0352, 0.408], ["O", 0.3627, 0.905, 0.5155], ["O", 0.6013, 0.9171, 0.4021], ["O", 0.8676, 0.1382, 0.6707], ["O", 0.4775, 0.015, 0.8064], ["Ti", 0.7766, 0.0173, 0.7424], ["Ti", 0.1577, 0.7008, 0.7983], ["O", 0.2592, 0.6552, 0.3353], ["O", 0.9941, 0.2621, 0.5297], ["O", 0.209, 0.5236, 0.656], ["Ti", 0.7613, 0.0187, 0.5326], ["Ti", 0.685, 0.2621, 0.4921], ["Ti", 0.9443, 0.8507, 0.5861], ["O", 0.853, 0.3449, 0.4628], ["Ti", 0.2976, 0.9831, 0.6391], ["O", 0.1933, 0.5208, 0.7799], ["O", 0.3551, 0.9567, 0.7024], ["O", 0.5832, 0.567, 0.524], ["O", 0.6645, 0.1127, 0.7279], ["O", 0.6181, 0.3523, 0.4408], ["Ti", 0.0927, 0.4395, 0.7207], ["O", 0.1567, 0.942, 0.5806], ["O", 0.9779, 0.4936, 0.3673], ["O", 0.3468, 0.3136, 0.3923], ["O", 0.3745, 0.427, 0.7983], ["O", 0.4201, 0.415, 0.6917], ["O", 0.5302, 0.9438, 0.2156], ["O", 0.3344, 0.424, 0.5738], ["O", 0.9066, 0.9331, 0.6437], ["O", 0.8823, 0.9418, 0.547], ["Ti", 0.1042, 0.6094, 0.6181], ["Ti", 0.9252, 0.6364, 0.7025], ["O", 0.4668, 0.0233, 0.6038], ["O", 0.4706, 0.2453, 0.7391], ["O", 0.51, 0.9494, 0.3193], ["O", 0.1539, 0.2991, 0.7167], ["Ti", 0.6977, 0.5491, 0.5645], ["Ti", 0.7881, 0.4572, 0.3977], ["O", 0.1134, 0.5796, 0.457], ["O", 0.5367, 0.6865, 0.3389], ["Ti", 0.6082, 0.6323, 0.3905], ["O", 0.098, 0.2692, 0.3224], ["Ti", 0.6818, 0.8095, 0.6424], ["Ti", 0.5284, 0.8922, 0.8343], ["Ti", 0.1471, 0.6545, 0.3859], ["O", 0.4993, 0.6585, 0.6396], ["Ti", 0.0318, 0.1117, 0.6714], ["Ti", 0.44, 0.8481, 0.571], ["O", 0.7542, 0.6993, 0.6136], ["O", 0.0524, 0.3062, 0.4109], ["O", 0.8818, 0.597, 0.4465], ["O", 0.7342, 0.5004, 0.7095], ["Ti", 0.4459, 0.2241, 0.4097], ["Ti", 0.4447, 0.783, 0.3532], ["O", 0.9177, 0.3204, 0.7444], ["O", 0.5473, 0.927, 0.9013], ["O", 0.2809, 0.7817, 0.6145], ["O", 0.5642, 0.1018, 0.4407], ["Ti", 0.0864, 0.9621, 0.7532], ["O", 0.6397, 0.9113, 0.5977], ["Ti", 0.3385, 0.5596, 0.8258], ["O", 0.7073, 0.9747, 0.8064], ["O", 0.573, 0.4204, 0.6135], ["Ti", 0.5417, 0.2202, 0.5899], ["O", 0.3334, 0.7422, 0.8287], ["Ti", 0.1595, 0.2692, 0.5476], ["O", 0.0687, 0.6189, 0.7341], ["Ti", 0.9395, 0.306, 0.3434], ["O", 0.19, 0.0638, 0.3486], ["O", 0.0565, 0.5738, 0.5539], ["O", 0.6939, 0.5292, 0.3665], ["O", 0.2957, 0.0583, 0.4399], ["O", 0.1191, 0.2107, 0.6158], ["O", 0.012, 0.708, 0.6399], ["O", 0.3424, 0.7901, 0.415], ["Ti", 0.1557, 0.2215, 0.3761], ["Ti", 0.5715, 0.3742, 0.6824], ["Ti", 0.1197, 0.9403, 0.4098], ["O", 0.6757, 0.8544, 0.7095], ["O", 0.4843, 0.1587, 0.355], ["O", 0.4781, 0.6016, 0.4405], ["Ti", 0.4757, 0.9124, 0.4605], ["O", 0.1001, 0.7904, 0.3755], ["Ti", 0.2598, 0.027, 0.5171], ["O", 0.8908, 0.6833, 0.5434], ["O", 0.5857, 0.8831, 0.506], ["O", 0.9327, 0.7763, 0.7358], ["Ti", 0.0107, 0.663, 0.4959], ["O", 0.6949, 0.146, 0.542], ["H", 0.6237, 0.9574, 0.2177], ["H", 0.2755, 0.0797, 0.3318], ["H", 0.9976, 0.3256, 0.2554], ["H", 0.5069, 0.9489, 0.2512], ["H", 0.6129, 0.7039, 0.8112], ["H", 0.6347, 0.9797, 0.9197], ["H", 0.9897, 0.5037, 0.8483], ["H", 0.2443, 0.5345, 0.9144]]}, "structure_after_r2scan": {"lattice_angstrom": [[10.97, 0.0, 0.0], [-5.485, 9.5, 0.0], [0.0, 0.0, 26.143]], "sites_fractional": [["W", 0.2083, 0.7027, 0.064], ["S", 0.8754, 0.3691, 0.0039], ["S", 0.8754, 0.3689, 0.1241], ["W", 0.3754, 0.0352, 0.0641], ["S", 0.0417, 0.7021, 0.0038], ["S", 0.0418, 0.7023, 0.1241], ["W", 0.2091, 0.2025, 0.0639], ["S", 0.8755, 0.8683, 0.0037], ["S", 0.8755, 0.8688, 0.1238], ["W", 0.3761, 0.5357, 0.0641], ["S", 0.043, 0.2027, 0.0037], ["S", 0.0422, 0.2021, 0.124], ["W", 0.5411, 0.8684, 0.064], ["S", 0.2088, 0.5358, 0.0045], ["S", 0.2085, 0.5354, 0.1238], ["W", 0.542, 0.3685, 0.064], ["S", 0.209, 0.0356, 0.004], ["S", 0.2086, 0.0354, 0.124], ["W", 0.7085, 0.7023, 0.0639], ["S", 0.3758, 0.369, 0.0039], ["S", 0.3757, 0.3689, 0.1241], ["W", 0.8769, 0.0357, 0.0636], ["S", 0.5418, 0.7023, 0.0038], ["S", 0.5422, 0.7027, 0.1242], ["W", 0.7088, 0.2029, 0.064], ["S", 0.3744, 0.8685, 0.004], ["S", 0.3744, 0.8681, 0.124], ["W", 0.8754, 0.5356, 0.064], ["S", 0.5418, 0.2018, 0.0039], ["S", 0.5421, 0.2021, 0.1241], ["W", 0.042, 0.8686, 0.0639], ["S", 0.7085, 0.5354, 0.0039], ["S", 0.7086, 0.5356, 0.1239], ["W", 0.0415, 0.3682, 0.0639], ["S", 0.7096, 0.036, 0.0046], ["S", 0.7104, 0.0357, 0.1232], ["O", 0.0953, 0.8429, 0.4772], ["O", 0.6917, 0.3745, 0.545], ["O", 0.3688, 0.6654, 0.5389], ["O", 0.9514, 0.4314, 0.6551], ["O", 0.9141, 0.3158, 0.2753], ["Ti", 0.8071, 0.2625, 0.6828], ["Ti", 0.6064, 0.075, 0.3656], ["Ti", 0.8023, 0.9653, 0.4042], ["O", 0.8101, 0.0453, 0.4633], ["O", 0.9424, 0.0268, 0.7446], ["O", 0.4434, 0.1644, 0.5248], ["Ti", 0.4826, 0.081, 0.7442], ["O", 0.7412, 0.271, 0.3608], ["O", 0.1804, 0.1326, 0.5146], ["O", 0.3734, 0.1625, 0.6286], ["Ti", 0.3513, 0.4842, 0.6377], ["O", 0.2117, 0.3975, 0.4892], ["O", 0.5219, 0.7004, 0.8365], ["Ti", 0.2999, 0.288, 0.7508], ["O", 0.797, 0.0861, 0.3534], ["O", 0.2378, 0.476, 0.8838], ["O", 0.6457, 0.2602, 0.6535], ["O", 0.7526, 0.7798, 0.4068], ["Ti", 0.0304, 0.368, 0.4701], ["O", 0.1571, 0.8611, 0.7869], ["O", 0.1493, 0.0323, 0.6913], ["O", 0.2002, 0.1313, 0.7879], ["O", 0.0176, 0.6049, 0.8423], ["Ti", 0.3981, 0.5412, 0.5057], ["O", 0.0038, 0.0216, 0.4049], ["O", 0.3576, 0.8974, 0.5151], ["O", 0.5906, 0.9011, 0.4011], ["O", 0.8584, 0.1308, 0.6712], ["O", 0.4699, 0.0125, 0.806], ["Ti", 0.7642, 0.0082, 0.7416], ["Ti", 0.152, 0.6971, 0.7951], ["O", 0.247, 0.6338, 0.3364], ["O", 0.975, 0.2384, 0.5275], ["O", 0.2074, 0.5202, 0.6545], ["Ti", 0.7662, 0.0209, 0.5311], ["Ti", 0.6701, 0.2517, 0.4918], ["Ti", 0.9407, 0.8427, 0.5851], ["O", 0.8391, 0.3343, 0.4615], ["Ti", 0.2949, 0.9678, 0.6371], ["O", 0.189, 0.5243, 0.7765], ["O", 0.3503, 0.9513, 0.7012], ["O", 0.5738, 0.5605, 0.523], ["O", 0.6584, 0.1101, 0.7282], ["O", 0.6043, 0.3394, 0.4394], ["Ti", 0.088, 0.4371, 0.7183], ["O", 0.1511, 0.9321, 0.5789], ["O", 0.9653, 0.4809, 0.3664], ["O", 0.3361, 0.3045, 0.3905], ["O", 0.368, 0.4285, 0.7956], ["O", 0.4097, 0.4082, 0.6896], ["O", 0.5494, 0.9851, 0.2176], ["O", 0.3237, 0.4143, 0.5718], ["O", 0.9017, 0.9261, 0.643], ["O", 0.8815, 0.9363, 0.5458], ["Ti", 0.0975, 0.6033, 0.6171], ["Ti", 0.9185, 0.6387, 0.7012], ["O", 0.4665, 0.0165, 0.6032], ["O", 0.4627, 0.2416, 0.738], ["O", 0.4938, 0.9303, 0.3196], ["O", 0.1436, 0.2946, 0.7169], ["Ti", 0.6879, 0.5418, 0.5638], ["Ti", 0.7771, 0.4442, 0.3968], ["O", 0.0991, 0.5643, 0.456], ["O", 0.5284, 0.6732, 0.3377], ["Ti", 0.5969, 0.6177, 0.3894], ["O", 0.0859, 0.256, 0.321], ["Ti", 0.681, 0.8072, 0.6404], ["Ti", 0.5199, 0.8898, 0.8367], ["Ti", 0.137, 0.6407, 0.3859], ["O", 0.4961, 0.6572, 0.6344], ["Ti", 0.023, 0.1047, 0.6717], ["Ti", 0.4418, 0.8429, 0.5694], ["O", 0.7504, 0.6924, 0.6133], ["O", 0.0365, 0.2901, 0.4093], ["O", 0.8713, 0.5864, 0.4452], ["O", 0.729, 0.4977, 0.7077], ["Ti", 0.4336, 0.213, 0.4074], ["Ti", 0.4322, 0.7652, 0.3535], ["O", 0.9104, 0.323, 0.7425], ["O", 0.5443, 0.9369, 0.9022], ["O", 0.2775, 0.7758, 0.6128], ["O", 0.5561, 0.0885, 0.4389], ["Ti", 0.081, 0.9626, 0.7546], ["O", 0.6424, 0.9115, 0.5957], ["Ti", 0.3272, 0.5563, 0.826], ["O", 0.692, 0.9622, 0.8052], ["O", 0.5615, 0.4155, 0.6129], ["Ti", 0.5321, 0.2126, 0.5898], ["O", 0.3265, 0.7395, 0.8263], ["Ti", 0.1476, 0.2573, 0.5471], ["O", 0.0627, 0.618, 0.7295], ["Ti", 0.9264, 0.2934, 0.3428], ["O", 0.1838, 0.0533, 0.3473], ["O", 0.0492, 0.5665, 0.5528], ["O", 0.6819, 0.5151, 0.3651], ["O", 0.2863, 0.0484, 0.4391], ["O", 0.1074, 0.2032, 0.6151], ["O", 0.0065, 0.7037, 0.6377], ["O", 0.3313, 0.7762, 0.4151], ["Ti", 0.1446, 0.2085, 0.3741], ["Ti", 0.565, 0.3709, 0.6819], ["Ti", 0.1097, 0.9275, 0.4081], ["O", 0.6657, 0.8477, 0.7071], ["O", 0.4742, 0.1458, 0.3535], ["O", 0.4648, 0.5899, 0.4388], ["Ti", 0.4696, 0.9006, 0.4599], ["O", 0.0925, 0.7787, 0.3741], ["Ti", 0.2552, 0.0171, 0.5155], ["O", 0.882, 0.6754, 0.542], ["O", 0.5818, 0.8788, 0.5061], ["O", 0.9247, 0.7767, 0.7345], ["Ti", 0.0002, 0.6529, 0.4948], ["O", 0.6906, 0.1402, 0.5401], ["H", 0.6418, 0.0021, 0.2264], ["H", 0.2704, 0.0716, 0.3306], ["H", 0.9836, 0.3157, 0.2527], ["H", 0.5022, 0.9616, 0.2505], ["H", 0.6033, 0.6928, 0.8283], ["H", 0.627, 0.9852, 0.9237], ["H", 0.9891, 0.51, 0.8528], ["H", 0.2336, 0.5093, 0.9177]]}, "definitions": "The barrier for holes is the channel's valence edge less the insulator's, and that for electrons is the insulator's conduction edge less the channel's. By our own rule, the glass's valence edge passes over one filled level for every 20 anions, which in oxides usually puts it 0.2 to 0.7 eV under the highest, and with nitrogen can put it further. Its conduction edge passes over up to as many empty levels that are spread over fewer than ten atoms.", "run_times": ["r²SCAN and HSE06 on the channel in our DFT code, 2 runs (3 to 12 atoms): 22 to 28 s each on 16 vCPUs (AMD EPYC, Intel Xeon).", "melt, quench and vibrations of the glass with PET-MAD, 6 runs (105 atoms): 1,273 to 3,228 s each on 4 vCPUs (AMD EPYC, Intel Xeon).", "r²SCAN relaxation of the glass in our DFT code, 6 runs (105 atoms): 143 to 1,404 s each on 16 vCPUs (AMD EPYC, Intel Xeon).", "levels of the glass in our DFT code, once with HSE06 and twice with dielectric-dependent PBE0, 6 runs (105 atoms): 282 to 732 s each on 16 vCPUs (AMD EPYC).", "melt and quench of the film with PET-MAD, 16 runs (126 atoms): 887 to 2,590 s each on 4 vCPUs (AMD EPYC, Intel Xeon).", "relaxation of the sheet on the film with PET-MAD and D3, 16 runs (162 atoms): 383 to 640 s each on 4 vCPUs (AMD EPYC).", "r²SCAN+rVV10 relaxation of the stack in our DFT code, 16 runs (162 atoms): 61 to 363 s each on 16 vCPUs (AMD EPYC, Intel Xeon)."]}